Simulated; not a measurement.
{"formula": "Ca3Mg2V3O12", "space_group": "I4_1/acd", "property": "band gap and magnetic moments under pressure", "method": {"name": "r²SCAN+U (U = 1 eV on V), from cells of slightly less and more volume with the shape and atoms relaxed, at 0 K", "program": "dft", "known_error": "In our tests of r²SCAN on nine mostly stiff crystals without moments, the gap's dE/d ln V was on average 1.0 eV from the measured one and its dE/dP 7 meV per GPa, though a soft crystal's error per GPa can be many times that, and those tests say nothing of a magnet's slopes."}, "notes": ["The remaining notes are on the crystal's structure and ground state.", "r²SCAN+U can choose the wrong magnetic order, or give one to a crystal that really has none.", "A U can give moments to a compound with one d electron that really has none, as it does the metal SrVO₃, and VO₂, whose ions really pair.", "With a U, an order of the d orbitals can distort a crystal far more than it really does."], "values": {"gap_slope_with_pressure_meV_per_GPa": -13.3, "gap_slope_with_log_volume_eV": 1.55, "least_direct_gap_slope_with_log_volume_eV": 1.55, "log_moment_slope_with_log_volume": 0.12, "hydrostatic_bulk_modulus_GPa": 117}, "structure": {"origin_choice": 2, "cell": {"a": 12.381, "c": 12.514}, "sites": [["Ca", "8b", 0, 0.25, 0.125], ["Ca", "16e", 0.1226, 0, 0.25], ["Mg", "16c", 0, 0, 0], ["V", "8a", 0, 0.25, 0.375], ["V", "16e", 0.3733, 0, 0.25], ["O", "32g", 0.0404, 0.0503, 0.6556], ["O", "32g", 0.0543, 0.1544, 0.9698], ["O", "32g", 0.1559, 0.0364, 0.4471]], "relaxed_in": "r²SCAN+U (U = 1 eV on V)", "starting_structure": "a guess, made by putting other elements into another crystal's structure, and relaxing or resizing it with learned potentials"}, "ground_state": {"method": "r²SCAN+U", "program": "dft", "energy_above_hull_meV_per_atom": 0, "band_gap_eV": 0.6, "magnetic_order": "ferromagnetic"}, "notes_on_the_results": {"notes": ["With 2% less and more volume (steps of 0.02 in ln V), and the shape and atoms relaxed, in the same magnetic order, the pressure changes by +2.45 and −2.23 GPa, which is a bulk modulus of 117 GPa. Each 1% of volume changes a by 0.33% and c by 0.34%.", "The r²SCAN+U gap changes by −31 meV when squeezed and by +31 meV when stretched, so dE/d ln V is 1.55 eV and dE/dP is −13.3 meV per GPa.", "The gap stays direct, so the least direct gap has nearly the same slope.", "The integral of the spin density's size, which is 0.06 μB per atom, changes by −0.24% when squeezed and by +0.25% when stretched, so d ln m/d ln V is 0.12. The net moment doesn't change.", "The remaining notes are on the crystal's structure and ground state.", "The crystal's relaxation began in space group Ia-3d with 80 atoms in the primitive cell, and didn't keep that symmetry."]}, "run_times": {"this_property": ["r²SCAN+U relaxation in a fixed cell, 6 runs (80 atoms, 45 k-points, spin-polarised): from 2.5 min (3 steps) to 20 min (9 steps) on 16 vCPUs, summing to 49 min.", "r²SCAN+U single point with band energies, 3 runs (80 atoms, 45 k-points, spin-polarised): from 70 s (bands at 26 k-points) to 3.8 min (bands at 32 k-points) on 16 vCPUs (AMD EPYC), summing to 7.2 min.", "Together these used 15 vCPU-hours."]}}